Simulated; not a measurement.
{"material": "amorphous SiO₂/largely crystalline HfO₂ with an oxide layer of 75% V and 25% Dy", "family": "dipole layers between amorphous silica and largely crystalline hafnia", "design": {"dopant": "V", "codopant": "Dy", "share": 25}, "added_cations_1e14_per_cm2": {"Dy": 1.81, "V": 5.44}, "method": "Learned potentials made this structure. NEP89 quenched the two films, and PET-MAD relaxed them, and then, with every mass set to 25 u, melted the middle of the stack at 5000 K, held it at 3200 K for 4.5 ps, cooled it to 1400 K in 9 ps and then to 100 K, and relaxed it. r²SCAN in our DFT code at 500 eV (PAW, Γ point, dipole correction) then relaxed it for up to 12 steps, towards 0.12 eV/Å. Atoms tagged 0 stayed where the potentials put them, and those tagged 2 moved as one body. The undoped stacks' and crystalline oxides' values were calculated beforehand in our DFT code, with the same PAW files. A threshold shift is the vacuum step of a blank, which is the same stack with a layer of HfO₂, less this stack's. The learned potential is poor for open 4f shells, so it melted Y in place of Dy, and only the DFT relaxation tells the two apart. There Dy is trivalent, with its 4f electrons held in the core, so their levels are left out of the gap.", "check_against_measurements": "This method missed its check: for six elements, differences between mean shifts were 0.32 V off, where 0.25 was allowed and predicting no change gives 0.44. That supports a large change's direction, and not its size. The other quantities are unchecked. Measured with Dy alone, in other stacks: about −0.25 V from a 1 nm cap, of which an unknown share reached the interface (Van Elshocht et al., Journal of Vacuum Science and Technology B 27, 209, 2009). No measured shift was compared for V.", "limits": "There is no silicon channel, gate metal or fixed charge, and the layer was put at the interface by hand. The potentials have no explicit long-range electrostatics. PET-MAD's energies favour large dipoles more than r²SCAN's do, so it probably exaggerates differences between layers. The slab's free faces can set its gap. The melt's height is fixed by an assumed volume for each oxide, which the added thickness mostly repeats.", "note": "This is one small glass. Its step scatters from glass to glass by 0.6 to 1.2 V, depending on the layer, so only the mean of many is a prediction. A state's shares are as our DFT code divides it among the atoms, and another division would give other shares.", "caution": "Some of these results are doubtful; see the notes after them.", "zero_of_the_shifts": "The blank only adds HfO₂ to HfO₂, which should shift nothing, yet its vacuum step lies 0.26 ± 0.05 V from that of the stack with no layer, for an unknown cause. So the zero of these shifts is unsure by about that much, and those from the blank were mostly more negative than the measured ones. This layer's mean shift is negative from the blank and positive from the stack with no layer, so the calculation doesn't show which way it moves a threshold.", "threshold_shift_of_all_cells_V": {"mean": -0.246, "standard_error": 0.07, "cells": 124, "mean_from_the_stack_with_no_layer": 0.017}, "r2SCAN": {"vacuum_step_hafnia_less_silica_eV": -1.419, "slab_gap_eV": 2.408, "highest_filled_state_shares": {"Si": 0.0, "O": 0.95, "Hf": 0.03, "V": 0.01, "Dy": 0.01}, "lowest_empty_state_shares": {"Si": 0.0, "O": 0.27, "Hf": 0.03, "V": 0.7, "Dy": 0.0}, "threshold_shift_V": -0.603, "largest_force_left_eV_per_angstrom": 0.108, "dopants": {"Dy": {"effective_coordination_number": 4.63, "oxygen_bond_angstrom": 2.254, "share_of_its_oxygens_on_Si": 0.0, "share_of_its_oxygens_on_Hf": 0.6}, "V": {"effective_coordination_number": 3.95, "oxygen_bond_angstrom": 1.741, "share_of_its_oxygens_on_Si": 0.19, "share_of_its_oxygens_on_Hf": 0.58}}, "Si_O_Si_bridges": 45, "oxygens_on_one_Si": 6, "O_O_bonds": 0}, "structure_from_the_learned_potentials": {"cell_angstrom": [10.5, 10.5, 30.0], "elements": "Si O Si O Si O Si Si O O O Si O Si O O O Si O O O O Si O Si O O O O Si O O O O O O Si Si Si Si Si O O O O O Si O O O O O O O O O Si O O O Si Si O O O Si O Si O O Si Si O O Hf Hf O O Hf O Hf O O O O Hf Hf O Hf O Hf O O Hf O O O O O Hf O Hf O O O O Hf O O O O Hf O O Hf O O Hf Hf O O Hf O Hf Hf O Hf O O O Hf O O O Hf O O O O O O Hf Hf O V O O O O V Dy O O O V O V V Dy O V O O O O O O O O O", "tags": "01010000111111011111110110011001001011101000011110000010000101001101001012122112212112211222111221112121111122121111221112221212122122122212122211111111111111111111111111", "positions_angstrom": [[3.743, 9.258, 7.383], [4.845, 3.85, 11.069], [0.996, 9.025, 6.541], [3.973, 1.369, 11.037], [5.669, 6.847, 7.549], [3.729, 0.395, 7.596], [1.188, 6.043, 6.222], [9.689, 3.949, 5.99], [9.64, 8.912, 12.47], [3.67, 0.967, 13.845], [8.779, 3.62, 12.658], [8.723, 1.15, 9.408], [1.806, 7.436, 10.352], [1.467, 4.021, 10.876], [6.398, 7.084, 8.974], [8.384, 6.3, 13.121], [3.817, 3.997, 13.526], [7.805, 4.929, 12.427], [0.261, 4.553, 9.968], [8.939, 10.293, 10.255], [6.368, 4.673, 13.126], [0.729, 3.001, 11.864], [3.985, 4.706, 6.343], [9.917, 0.963, 12.35], [4.585, 0.983, 12.504], [5.349, 4.508, 5.418], [6.988, 3.467, 7.251], [8.942, 2.4, 10.412], [4.131, 8.06, 14.307], [10.188, 5.199, 8.656], [9.614, 4.097, 7.618], [1.921, 7.502, 13.095], [8.946, 6.193, 8.941], [3.477, 3.138, 6.582], [2.114, 5.254, 11.705], [4.702, 2.614, 8.663], [5.18, 3.711, 12.661], [9.064, 7.429, 12.132], [4.063, 2.754, 10.154], [4.295, 1.884, 7.279], [9.685, 2.513, 11.854], [2.595, 9.152, 6.234], [4.532, 5.652, 7.594], [8.241, 4.316, 5.285], [0.747, 9.041, 8.152], [2.55, 3.288, 9.943], [1.46, 6.736, 11.757], [8.045, 7.694, 10.9], [10.366, 6.568, 11.725], [8.18, 1.117, 6.247], [0.695, 7.567, 5.875], [9.844, 1.242, 8.256], [0.072, 10.287, 6.053], [0.232, 5.026, 5.404], [0.994, 9.815, 10.63], [2.716, 5.594, 5.818], [6.854, 4.629, 6.1], [5.634, 1.477, 6.467], [7.288, 1.22, 8.658], [5.666, 2.169, 12.846], [9.772, 1.103, 6.605], [10.056, 10.106, 11.43], [5.046, 8.304, 7.046], [3.22, 8.6, 8.776], [7.492, 5.203, 10.835], [7.656, 6.518, 9.862], [6.85, 6.189, 6.61], [1.693, 8.788, 9.482], [0.929, 5.877, 7.833], [10.278, 2.436, 5.807], [2.582, 7.625, 14.587], [7.044, 1.832, 7.162], [4.21, 8.221, 21.059], [3.045, 3.036, 22.702], [4.317, 1.449, 15.72], [1.796, 6.528, 24.288], [5.9, 4.783, 24.712], [1.556, 6.528, 19.079], [2.918, 10.01, 20.618], [0.65, 4.779, 24.715], [1.797, 3.03, 24.288], [4.419, 3.101, 19.23], [8.295, 3.03, 22.703], [1.696, 1.204, 20.724], [4.15, 4.749, 21.07], [9.708, 8.278, 23.184], [7.047, 3.031, 24.289], [2.879, 0.252, 16.568], [2.838, 3.037, 20.577], [0.652, 8.279, 24.709], [4.459, 8.282, 23.184], [5.574, 10.032, 22.899], [6.914, 8.333, 20.901], [5.508, 1.265, 19.315], [6.78, 8.234, 13.815], [0.652, 1.281, 24.711], [8.294, 6.534, 22.702], [4.378, 9.996, 19.278], [0.188, 8.5, 17.338], [5.538, 8.24, 19.402], [3.093, 4.784, 24.661], [8.09, 6.593, 20.531], [0.322, 6.527, 22.899], [1.684, 9.915, 18.786], [1.088, 3.903, 14.565], [2.673, 6.074, 15.194], [8.129, 10.025, 20.586], [9.362, 4.753, 20.915], [0.325, 3.031, 22.898], [3.043, 10.03, 22.701], [5.818, 2.922, 15.757], [9.709, 4.779, 23.185], [1.68, 4.733, 20.84], [4.197, 1.305, 21.04], [0.282, 1.264, 19.305], [6.994, 2.706, 18.611], [8.344, 1.284, 24.66], [1.796, 10.029, 24.286], [0.332, 8.255, 19.374], [9.473, 1.371, 21.004], [5.636, 4.769, 17.775], [9.71, 1.281, 23.185], [5.901, 1.281, 24.714], [7.045, 6.532, 24.287], [8.149, 2.999, 20.413], [3.094, 8.281, 24.659], [2.859, 6.484, 20.625], [3.093, 1.283, 24.654], [1.728, 8.341, 20.845], [8.341, 4.782, 24.657], [4.459, 4.782, 23.185], [6.964, 1.275, 20.731], [8.344, 8.281, 24.661], [8.293, 10.032, 22.703], [0.332, 4.8, 19.251], [5.573, 3.031, 22.9], [3.044, 6.531, 22.702], [5.902, 8.284, 24.711], [4.461, 6.412, 19.278], [0.32, 10.03, 22.899], [6.826, 4.778, 20.318], [4.461, 1.281, 23.183], [7.047, 10.031, 24.29], [5.573, 6.533, 22.897], [7.125, 3.286, 16.802], [7.844, 8.917, 16.525], [5.744, 10.272, 15.227], [1.821, 8.711, 15.488], [7.81, 4.815, 16.501], [2.666, 4.331, 14.831], [10.441, 3.078, 16.387], [5.306, 10.024, 12.39], [10.433, 4.979, 17.257], [1.533, 3.024, 18.906], [5.477, 9.108, 13.907], [9.556, 6.582, 19.117], [6.434, 9.682, 16.955], [5.3, 4.766, 19.339], [8.698, 6.765, 17.109], [7.141, 7.018, 18.753], [1.398, 9.887, 16.941], [8.398, 2.303, 16.286], [5.484, 0.881, 17.304], [0.397, 0.834, 17.05], [5.37, 8.461, 17.262], [6.858, 9.961, 18.837], [9.634, 10.041, 19.273], [9.443, 8.231, 21.034], [9.577, 2.938, 18.959], [3.092, 3.197, 16.03]]}, "structure_after_r2SCAN": {"cell_angstrom": [10.5, 10.5, 30.0], "elements": "Si O Si O Si O Si Si O O O Si O Si O O O Si O O O O Si O Si O O O O Si O O O O O O Si Si Si Si Si O O O O O Si O O O O O O O O O Si O O O Si Si O O O Si O Si O O Si Si O O Hf Hf O O Hf O Hf O O O O Hf Hf O Hf O Hf O O Hf O O O O O Hf O Hf O O O O Hf O O O O Hf O O Hf O O Hf Hf O O Hf O Hf Hf O Hf O O O Hf O O O Hf O O O O O O Hf Hf O V O O O O V Dy O O O V O V V Dy O V O O O O O O O O O", "tags": "01010000111111011111110110011001001011101000011110000010000101001101001012122112212112211222111221112121111122121111221112221212122122122212122211111111111111111111111111", "positions_angstrom": [[3.743, 9.258, 7.383], [4.888, 3.842, 11.008], [0.996, 9.025, 6.541], [3.958, 1.365, 10.985], [5.669, 6.847, 7.549], [3.729, 0.395, 7.596], [1.188, 6.043, 6.222], [9.689, 3.949, 5.99], [9.649, 8.886, 12.487], [3.795, 0.866, 13.738], [8.825, 3.578, 12.648], [8.722, 1.122, 9.405], [1.78, 7.358, 10.261], [1.458, 3.984, 10.846], [6.398, 7.084, 8.974], [8.454, 6.228, 13.129], [3.895, 3.862, 13.425], [7.856, 4.883, 12.411], [0.24, 4.533, 9.969], [8.95, 10.261, 10.248], [6.42, 4.608, 13.102], [0.753, 2.936, 11.826], [3.985, 4.706, 6.343], [9.934, 0.919, 12.348], [4.667, 0.924, 12.382], [5.349, 4.508, 5.418], [6.988, 3.467, 7.251], [8.944, 2.362, 10.416], [4.325, 7.901, 14.089], [10.188, 5.199, 8.656], [9.614, 4.097, 7.618], [2.037, 7.472, 12.971], [8.946, 6.193, 8.941], [3.477, 3.138, 6.582], [2.114, 5.202, 11.679], [4.702, 2.614, 8.663], [5.272, 3.632, 12.575], [9.07, 7.406, 12.147], [4.056, 2.76, 10.13], [4.295, 1.884, 7.279], [9.707, 2.461, 11.841], [2.595, 9.152, 6.234], [4.532, 5.652, 7.594], [8.241, 4.316, 5.285], [0.747, 9.041, 8.152], [2.547, 3.282, 9.904], [1.479, 6.69, 11.689], [8.06, 7.67, 10.908], [10.385, 6.569, 11.721], [8.18, 1.117, 6.247], [0.695, 7.567, 5.875], [9.844, 1.242, 8.256], [0.072, 10.287, 6.053], [0.232, 5.026, 5.404], [1.002, 9.753, 10.64], [2.716, 5.594, 5.818], [6.854, 4.629, 6.1], [5.634, 1.477, 6.467], [7.288, 1.22, 8.658], [5.78, 2.091, 12.684], [9.772, 1.103, 6.605], [10.062, 10.062, 11.43], [5.046, 8.304, 7.046], [3.22, 8.6, 8.776], [7.518, 5.186, 10.832], [7.659, 6.508, 9.862], [6.85, 6.189, 6.61], [1.689, 8.755, 9.469], [0.929, 5.877, 7.833], [10.278, 2.436, 5.807], [2.777, 7.502, 14.417], [7.044, 1.832, 7.162], [4.37, 7.969, 20.82], [3.194, 2.778, 22.472], [4.449, 1.294, 15.609], [1.945, 6.27, 24.059], [6.048, 4.524, 24.483], [1.722, 6.28, 18.862], [3.088, 9.754, 20.396], [0.798, 4.52, 24.485], [1.945, 2.772, 24.059], [4.57, 2.844, 18.992], [8.443, 2.771, 22.473], [1.862, 0.956, 20.505], [4.314, 4.487, 20.83], [9.857, 8.02, 22.955], [7.195, 2.772, 24.059], [3.011, 0.15, 16.457], [2.987, 2.782, 20.344], [0.801, 8.02, 24.479], [4.607, 8.024, 22.954], [5.722, 9.774, 22.669], [7.065, 8.084, 20.678], [5.678, 1.02, 19.111], [6.962, 8.21, 13.476], [0.8, 1.022, 24.482], [8.442, 6.275, 22.472], [4.563, 9.75, 19.066], [0.367, 8.274, 17.128], [5.708, 7.984, 19.16], [3.241, 4.526, 24.431], [8.244, 6.344, 20.304], [0.471, 6.268, 22.669], [1.866, 9.655, 18.59], [1.243, 3.746, 14.479], [2.819, 5.971, 15.056], [8.287, 9.767, 20.364], [9.517, 4.504, 20.694], [0.473, 2.772, 22.669], [3.192, 9.771, 22.471], [5.988, 2.734, 15.569], [9.858, 4.52, 22.956], [1.84, 4.476, 20.616], [4.358, 1.059, 20.809], [0.432, 1.016, 19.113], [7.149, 2.52, 18.395], [8.492, 1.026, 24.43], [1.944, 9.77, 24.056], [0.501, 7.999, 19.174], [9.63, 1.122, 20.78], [5.745, 4.562, 17.538], [9.858, 1.023, 22.955], [6.05, 1.022, 24.484], [7.194, 6.273, 24.058], [8.313, 2.76, 20.192], [3.242, 8.022, 24.429], [3.029, 6.236, 20.4], [3.242, 1.024, 24.424], [1.887, 8.088, 20.642], [8.489, 4.523, 24.427], [4.607, 4.524, 22.956], [7.134, 1.028, 20.504], [8.493, 8.023, 24.431], [8.442, 9.774, 22.474], [0.485, 4.566, 19.048], [5.721, 2.773, 22.67], [3.192, 6.273, 22.472], [6.05, 8.025, 24.482], [4.636, 6.16, 19.069], [0.469, 9.771, 22.669], [6.989, 4.546, 20.087], [4.61, 1.022, 22.953], [7.196, 9.773, 24.06], [5.721, 6.274, 22.668], [7.293, 3.127, 16.597], [7.989, 8.685, 16.274], [5.894, 10.098, 15.024], [2.051, 8.606, 15.326], [7.897, 4.684, 16.294], [2.805, 4.214, 14.75], [10.675, 2.814, 16.264], [5.372, 9.969, 12.186], [10.577, 4.747, 17.066], [1.681, 2.775, 18.66], [5.618, 9.011, 13.661], [9.722, 6.336, 18.904], [6.594, 9.464, 16.733], [5.457, 4.497, 19.105], [8.871, 6.549, 16.89], [7.317, 6.789, 18.521], [1.56, 9.671, 16.773], [8.602, 2.201, 16.06], [5.671, 0.666, 17.109], [0.514, 0.581, 16.89], [5.514, 8.254, 17.027], [7.042, 9.712, 18.603], [9.806, 9.782, 19.072], [9.598, 7.976, 20.808], [9.736, 2.687, 18.741], [3.276, 3.092, 15.938]]}, "notes_on_the_results": {"known_limit": "Where our DFT code holds a lanthanide's 4f shell in the core, it uses pslibrary's PAW files with an added f projector. That projector was set by agreement with VASP, so a repeat in VASP isn't wholly independent. "}, "run_times": ["melt and quench of 2 cells with the learned potential PET-MAD, 64 runs (170 atoms): 2,067 to 5,485 s each on 4 vCPUs (AMD EPYC, Intel Xeon).", "r²SCAN relaxation in our DFT code, 127 runs (170 atoms): 118 to 1,572 s each on 16 vCPUs (AMD EPYC, Intel Xeon).", "HSE06 single point in our DFT code, 4 runs (170 atoms): 917 to 1,765 s each on 16 vCPUs (AMD EPYC, Intel Xeon)."]}